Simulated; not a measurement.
{"formula": "CH7CuN9", "space_group": "C2/c", "property": "effective masses", "method": {"name": "r²SCAN+rVV10 without spin–orbit coupling or phonons, as the bare bands' conductivity masses, averaged over each edge's carriers at 300 K", "program": "The DFT code and BoltzTraP2 26.3.1", "known_error": "We have no test on magnets or on bands as narrow as its electrons', whose masses depend strongly on the functional, and whose real carriers often hop as small polarons."}, "notes": ["A carrier's mass is the harmonic mean over directions.", "The distance to the next band is the least at one k-point, among the states within 0.1 eV of the edge.", "The moments are held in their order, which a real crystal may have lost at 300 K. Another order, even of nearly the same energy, can halve or double a heavy mass.", "Values are capped at 50 mₑ. A heavier mass is only rough, and the interpolation's noise can make it far too light.", "Coordinates of k are in the reciprocal axes of the conventional cell.", "The remaining notes are on the crystal's structure and ground state.", "r²SCAN makes azides too stable beside N₂. So an azide can seem stable though the real one would release energy by giving off N₂.", "Without a U, the gap in r²SCAN+rVV10 of a compound with moments on an open d shell can be several times too narrow.", "r²SCAN+rVV10 can choose the wrong magnetic order, or give one to a crystal that really has none."], "caution": "Some of these results are doubtful; see the notes after them.", "structure": {"cell": {"a": 11.586, "b": 5.663, "c": 10.769, "beta": 114.98}, "sites": [["Cu", "4c", 0.25, 0.25, 0], ["C", "4e", 0, 0.7717, 0.25], ["N", "4a", 0, 0, 0], ["N", "8f", 0.0544, 0.4125, 0.3036], ["N", "8f", 0.0913, 0.3629, 0.8392], ["N", "8f", 0.1111, -0.0008, 0.0646], ["N", "8f", 0.2379, 0.4847, 0.6167], ["H", "4e", 0, 0.9619, 0.25], ["H", "8f", 0.1535, 0.3965, 0.5765], ["H", "8f", 0.1949, 0.1415, 0.3715], ["H", "8f", 0.2548, 0.463, 0.2135]], "relaxed_in": "r²SCAN+rVV10", "starting_structure": "a measured one from the Crystallography Open Database"}, "values": {"electron_mass_mₑ": 27, "electron_masses_by_direction_mₑ": {"at 9° from a": 18, "along b": 26, "at 9° from the normal to the ab plane": "over 50"}, "electron_density_of_states_mass_mₑ": 18, "effective_density_of_conduction_states_at_300_K_per_cm3": 1.9e+21, "conduction_bottom_at": "zone-boundary point k = (1, 0, 0)", "distance_to_the_next_conduction_band_of_its_spin_eV": 1.88, "hole_mass_mₑ": 1.5, "hole_masses_by_direction_mₑ": {"along a": 0.63, "along b": 2.6, "normal to the ab plane": 40}, "hole_density_of_states_mass_mₑ": 3.7, "effective_density_of_valence_states_at_300_K_per_cm3": 1.8e+20, "valence_top_at": "Γ", "distance_to_the_next_valence_band_of_its_spin_eV": 0.15}, "ground_state": {"method": "r²SCAN+rVV10", "program": "dft", "energy_above_hull_meV_per_atom": 209, "magnetic_order": "antiferromagnetic"}, "notes_on_the_results": {"notes": ["Electrons, whose edge lies at the zone-boundary point k = (1, 0, 0): 17.6 mₑ at 9° from a, 26.1 along b and 72 at 9° from the normal to the ab plane, with a harmonic mean of 27.5. Their density-of-states mass, with all bands and valleys, is 17.7 mₑ. At the edge's own wavevector, the next band of its spin lies 2.04 eV higher. Among the states within 0.1 eV of the edge, that vertical distance falls to about 1.88 eV.", "The gap of these bands, 1.15 eV, is well under HSE06's, 3.20, but HSE06 can overstate the gaps of such compounds, so either may be the nearer."]}, "run_times": {"this_property": ["r²SCAN+rVV10 single point with band energies, 5 runs (36 atoms, 120 k-points, spin-polarised): from 40 s (bands at 98 k-points) to 74 s (bands at 320 k-points) on 16 vCPUs (AMD EPYC), summing to 5.1 min.", "BoltzTraP2, band interpolation and Boltzmann transport (36 atoms, 6 bands, 630 irreducible k-points): 9 s on 4 vCPUs (AMD EPYC).", "Together these used 82 vCPU-minutes."]}}